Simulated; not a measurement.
{"series": "H beside O on the N site of GaN in a stack of Si₃N₄ on the polar faces of GaN, by its depth at interface 1, the Ga face, (0001), of GaN under Si₃N₄", "what_changes": "its depth, and with it the local bonds and strain, which differ from site to site", "about": "These values are gathered from the members' own records, and the series may have further members that aren't given here. A pair of members is compared in the methods that have both. The methods disagree on it if two put it in opposite orders, each by more than any stated margin, and it's otherwise too close to tell if one is within that margin. Signs are counted likewise. A percentage is null where the mean size is within the margin. Agreement between methods doesn't show that they're right.", "quantities": [{"quantity": "the binding energy against the free atoms or radicals, in eV, with the Fermi level at mid-gap in GaN", "methods_and_checks": ["Plane-wave PAW DFT, with waves that fade out about a cutoff of 510 eV and end at 561, the one k-point (¼, ¼, ¼) and 0.01 eV of Gaussian smearing. The meta-GGA r²SCAN and the screened hybrid HSE06 each relaxed all the atoms, at a fixed lattice. The learned potential PET-MAD proposed the forms. Each defect is in its lowest held charge, and a group such as OH is whole unless a note says otherwise. A layer's band edges are calculated apart, in the same functional on a k-mesh, and lined up by the potential at its inner atoms. They are the bulk material's, and lack a thin layer's confinement, though a monolayer's are those of the lone sheet. A crystal's have r²SCAN's shift from spin–orbit coupling, which nothing else has, and a glass's lie in the tails of its bands. Against 10 measured activation energies of H₂'s reaction with dangling bonds and of the H's loss, with zero-point terms, HSE06 was 0.35 eV off on average (16% of their size). That missed our marks, but beat predicting no change between like cases. The others' mean misses were: HISS 0.36 eV (17%), r²SCAN 0.39 eV (18%). At the Si and Ge of a channel, its barriers counted from H₂ in the gas were on average 0.33 eV too low (21%), and its energies to free an H atom 0.48 eV too high (18%). Some of the measured barriers count from H₂ dissolved in the oxide, which could move that first error by 0.1 eV (6%) either way. Those are all in Si, SiGe, SiC or SiO₂, and no other material's, passivant's or step's energy was checked. r²SCAN's anharmonic X–H stretches were on average 2.6% from 12 measured ones, some of them on free surfaces. That failed our check, as it did no better between like cases than predicting no change. Against 10 measured levels of dangling bonds at Si and SiC under SiO₂, HSE06 was 0.58 eV off on average (28% of the gap). That failed our check, as it did no better between like cases than predicting no change. On Si its +1/0 levels were on average 0.31 eV too low (28%), and its 0/−1 levels 0.13 eV too high (12%). On SiC those of a C adatom over a second-layer C, which may not be the measured centre, were 2.01 eV too high (62%). On the hollow site, which was tried afterwards, its +1/0 level was 0.43 eV too low (13%), and its 0/−1 level 0.92 eV too high (28%). Against 46 measured levels of main-group defects in bulk crystals, placed in the middle of such stacks' channels, HSE06 gave a value for 43, and was 0.13 eV off on average (7% of the gap). That missed our marks, but beat predicting no change between like cases. Against 24 measured levels of transition metals placed likewise, HSE06 was 0.18 eV off on average (13% of the gap). That passed our check. Against 9 measured levels in insulators, which are less surely assigned, HSE06 gave a value for 7, and was 0.54 eV off on average (8% of the insulator's calculated gap), mostly too low. That missed our marks, but beat predicting no change between like cases. Against 36 measured valence offsets at insulators, HSE06 was 0.73 eV off on average (36% of their size), mostly too low. That missed our marks, but beat predicting no change between like cases. HSE06's isotropic hyperfine couplings were a median of 22% from 9 measured ones. That missed our marks, but beat predicting no change between like cases. For Si₃N₄ on the polar faces of GaN, the HSE06 barrier for holes from amorphous Si₃N₄ into GaN, at its (0001) face, is 0.10 eV (23%) over the median of 4 laboratories' measurements, which span 1.6 eV. For Si₃N₄ on the polar faces of GaN, the HSE06 barrier for holes from GaN into amorphous Si₃N₄, at its (000-1) face, is 0.51 eV (11% of the latter layer's calculated gap) under the median of 2 laboratories' measurements. At the nitride's K centre (a dangling bond on Si with three N behind it), HSE06 had the neutral's spin on that Si, as measured, at 6 of 6 sites, and the measured negative U at 2 of 6 sites (with no value at 1). The mean of its two levels was 1.22 eV too low (27% of the gap). This is no independent check. "], "members": [{"member": "at a depth of 1.4 Å (N133, which was bonded to four Ga)", "note": "At mid-gap HSE06 has the charge +1 when bare, and +2 with the passivant. With the passivant: In HSE06's charge +1 the H is still a proton, and the unpaired electron is centred on the stack's own Ga150.", "HSE06": 2.83, "HISS": 2.84, "r²SCAN": 2.72}, {"member": "at a depth of 3.9 Å (N104, which was bonded to four Ga)", "note": "At mid-gap HSE06 has the charge +1 when bare, and +2 with the passivant.", "HSE06": 1.24, "HISS": 1.23, "r²SCAN": 1.11}, {"member": "at a depth of 6.5 Å (N71, which was bonded to four Ga)", "note": "At mid-gap HSE06 has the charge +1 when bare, and +2 with the passivant.", "HSE06": 1.78, "HISS": 1.81, "r²SCAN": 1.64}], "agreement": {"margin": 0.05, "all methods": {"on_each_member's_sign": {"agree": 3, "disagree": 0}, "on_each_pair's_order": {"agree": 3, "disagree": 0}}, "HISS against HSE06": {"on_each_member's_sign": {"agree": 3, "disagree": 0}, "on_each_pair's_order": {"agree": 3, "disagree": 0}, "mean_difference": 0.01, "mean_absolute_difference_as_percent_of_the_mean_size": 0.9, "mean_absolute_difference_in_changes_between_members_as_percent_of_their_mean_size": 2.5}, "r²SCAN against HSE06": {"on_each_member's_sign": {"agree": 3, "disagree": 0}, "on_each_pair's_order": {"agree": 3, "disagree": 0}, "mean_difference": -0.127, "mean_absolute_difference_as_percent_of_the_mean_size": 6.5, "mean_absolute_difference_in_changes_between_members_as_percent_of_their_mean_size": 1.9}}}, {"quantity": "the energy that passivation takes up, in eV, with atoms exchanged with their elements and the Fermi level at mid-gap in GaN", "methods_and_checks": ["Plane-wave PAW DFT, with waves that fade out about a cutoff of 510 eV and end at 561, the one k-point (¼, ¼, ¼) and 0.01 eV of Gaussian smearing. The meta-GGA r²SCAN and the screened hybrid HSE06 each relaxed all the atoms, at a fixed lattice. The learned potential PET-MAD proposed the forms. Each defect is in its lowest held charge, and a group such as OH is whole unless a note says otherwise. A layer's band edges are calculated apart, in the same functional on a k-mesh, and lined up by the potential at its inner atoms. They are the bulk material's, and lack a thin layer's confinement, though a monolayer's are those of the lone sheet. A crystal's have r²SCAN's shift from spin–orbit coupling, which nothing else has, and a glass's lie in the tails of its bands. Against 10 measured activation energies of H₂'s reaction with dangling bonds and of the H's loss, with zero-point terms, HSE06 was 0.35 eV off on average (16% of their size). That missed our marks, but beat predicting no change between like cases. The others' mean misses were: HISS 0.36 eV (17%), r²SCAN 0.39 eV (18%). At the Si and Ge of a channel, its barriers counted from H₂ in the gas were on average 0.33 eV too low (21%), and its energies to free an H atom 0.48 eV too high (18%). Some of the measured barriers count from H₂ dissolved in the oxide, which could move that first error by 0.1 eV (6%) either way. Those are all in Si, SiGe, SiC or SiO₂, and no other material's, passivant's or step's energy was checked. r²SCAN's anharmonic X–H stretches were on average 2.6% from 12 measured ones, some of them on free surfaces. That failed our check, as it did no better between like cases than predicting no change. Against 10 measured levels of dangling bonds at Si and SiC under SiO₂, HSE06 was 0.58 eV off on average (28% of the gap). That failed our check, as it did no better between like cases than predicting no change. On Si its +1/0 levels were on average 0.31 eV too low (28%), and its 0/−1 levels 0.13 eV too high (12%). On SiC those of a C adatom over a second-layer C, which may not be the measured centre, were 2.01 eV too high (62%). On the hollow site, which was tried afterwards, its +1/0 level was 0.43 eV too low (13%), and its 0/−1 level 0.92 eV too high (28%). Against 46 measured levels of main-group defects in bulk crystals, placed in the middle of such stacks' channels, HSE06 gave a value for 43, and was 0.13 eV off on average (7% of the gap). That missed our marks, but beat predicting no change between like cases. Against 24 measured levels of transition metals placed likewise, HSE06 was 0.18 eV off on average (13% of the gap). That passed our check. Against 9 measured levels in insulators, which are less surely assigned, HSE06 gave a value for 7, and was 0.54 eV off on average (8% of the insulator's calculated gap), mostly too low. That missed our marks, but beat predicting no change between like cases. Against 36 measured valence offsets at insulators, HSE06 was 0.73 eV off on average (36% of their size), mostly too low. That missed our marks, but beat predicting no change between like cases. HSE06's isotropic hyperfine couplings were a median of 22% from 9 measured ones. That missed our marks, but beat predicting no change between like cases. For Si₃N₄ on the polar faces of GaN, the HSE06 barrier for holes from amorphous Si₃N₄ into GaN, at its (0001) face, is 0.10 eV (23%) over the median of 4 laboratories' measurements, which span 1.6 eV. For Si₃N₄ on the polar faces of GaN, the HSE06 barrier for holes from GaN into amorphous Si₃N₄, at its (000-1) face, is 0.51 eV (11% of the latter layer's calculated gap) under the median of 2 laboratories' measurements. At the nitride's K centre (a dangling bond on Si with three N behind it), HSE06 had the neutral's spin on that Si, as measured, at 6 of 6 sites, and the measured negative U at 2 of 6 sites (with no value at 1). The mean of its two levels was 1.22 eV too low (27% of the gap). This is no independent check. "], "members": [{"member": "at a depth of 1.4 Å (N133, which was bonded to four Ga)", "note": "At mid-gap HSE06 has the charge +1 when bare, and +2 with the passivant. With the passivant: In HSE06's charge +1 the H is still a proton, and the unpaired electron is centred on the stack's own Ga150.", "HSE06": -0.56, "HISS": -0.58, "r²SCAN": -0.38}, {"member": "at a depth of 3.9 Å (N104, which was bonded to four Ga)", "note": "At mid-gap HSE06 has the charge +1 when bare, and +2 with the passivant.", "HSE06": 1.03, "HISS": 1.03, "r²SCAN": 1.22}, {"member": "at a depth of 6.5 Å (N71, which was bonded to four Ga)", "note": "At mid-gap HSE06 has the charge +1 when bare, and +2 with the passivant.", "HSE06": 0.48, "HISS": 0.45, "r²SCAN": 0.7}], "agreement": {"margin": 0.05, "all methods": {"on_each_member's_sign": {"agree": 3, "disagree": 0}, "on_each_pair's_order": {"agree": 3, "disagree": 0}}, "HISS against HSE06": {"on_each_member's_sign": {"agree": 3, "disagree": 0}, "on_each_pair's_order": {"agree": 3, "disagree": 0}, "mean_difference": -0.0167, "mean_absolute_difference_as_percent_of_the_mean_size": 2.4, "mean_absolute_difference_in_changes_between_members_as_percent_of_their_mean_size": 1.9}, "r²SCAN against HSE06": {"on_each_member's_sign": {"agree": 3, "disagree": 0}, "on_each_pair's_order": {"agree": 3, "disagree": 0}, "mean_difference": 0.197, "mean_absolute_difference_as_percent_of_the_mean_size": 28.5, "mean_absolute_difference_in_changes_between_members_as_percent_of_their_mean_size": 2.5}}}, {"quantity": "the level +2/+1 with the passivant, in eV over the valence edge of GaN", "methods_and_checks": ["Plane-wave PAW DFT, with waves that fade out about a cutoff of 510 eV and end at 561, the one k-point (¼, ¼, ¼) and 0.01 eV of Gaussian smearing. The meta-GGA r²SCAN and the screened hybrid HSE06 each relaxed all the atoms, at a fixed lattice. The learned potential PET-MAD proposed the forms. Each defect is in its lowest held charge, and a group such as OH is whole unless a note says otherwise. A layer's band edges are calculated apart, in the same functional on a k-mesh, and lined up by the potential at its inner atoms. They are the bulk material's, and lack a thin layer's confinement, though a monolayer's are those of the lone sheet. A crystal's have r²SCAN's shift from spin–orbit coupling, which nothing else has, and a glass's lie in the tails of its bands. Against 10 measured activation energies of H₂'s reaction with dangling bonds and of the H's loss, with zero-point terms, HSE06 was 0.35 eV off on average (16% of their size). That missed our marks, but beat predicting no change between like cases. The others' mean misses were: HISS 0.36 eV (17%), r²SCAN 0.39 eV (18%). At the Si and Ge of a channel, its barriers counted from H₂ in the gas were on average 0.33 eV too low (21%), and its energies to free an H atom 0.48 eV too high (18%). Some of the measured barriers count from H₂ dissolved in the oxide, which could move that first error by 0.1 eV (6%) either way. Those are all in Si, SiGe, SiC or SiO₂, and no other material's, passivant's or step's energy was checked. r²SCAN's anharmonic X–H stretches were on average 2.6% from 12 measured ones, some of them on free surfaces. That failed our check, as it did no better between like cases than predicting no change. Against 10 measured levels of dangling bonds at Si and SiC under SiO₂, HSE06 was 0.58 eV off on average (28% of the gap). That failed our check, as it did no better between like cases than predicting no change. On Si its +1/0 levels were on average 0.31 eV too low (28%), and its 0/−1 levels 0.13 eV too high (12%). On SiC those of a C adatom over a second-layer C, which may not be the measured centre, were 2.01 eV too high (62%). On the hollow site, which was tried afterwards, its +1/0 level was 0.43 eV too low (13%), and its 0/−1 level 0.92 eV too high (28%). Against 46 measured levels of main-group defects in bulk crystals, placed in the middle of such stacks' channels, HSE06 gave a value for 43, and was 0.13 eV off on average (7% of the gap). That missed our marks, but beat predicting no change between like cases. Against 24 measured levels of transition metals placed likewise, HSE06 was 0.18 eV off on average (13% of the gap). That passed our check. Against 9 measured levels in insulators, which are less surely assigned, HSE06 gave a value for 7, and was 0.54 eV off on average (8% of the insulator's calculated gap), mostly too low. That missed our marks, but beat predicting no change between like cases. Against 36 measured valence offsets at insulators, HSE06 was 0.73 eV off on average (36% of their size), mostly too low. That missed our marks, but beat predicting no change between like cases. HSE06's isotropic hyperfine couplings were a median of 22% from 9 measured ones. That missed our marks, but beat predicting no change between like cases. For Si₃N₄ on the polar faces of GaN, the HSE06 barrier for holes from amorphous Si₃N₄ into GaN, at its (0001) face, is 0.10 eV (23%) over the median of 4 laboratories' measurements, which span 1.6 eV. For Si₃N₄ on the polar faces of GaN, the HSE06 barrier for holes from GaN into amorphous Si₃N₄, at its (000-1) face, is 0.51 eV (11% of the latter layer's calculated gap) under the median of 2 laboratories' measurements. At the nitride's K centre (a dangling bond on Si with three N behind it), HSE06 had the neutral's spin on that Si, as measured, at 6 of 6 sites, and the measured negative U at 2 of 6 sites (with no value at 1). The mean of its two levels was 1.22 eV too low (27% of the gap). This is no independent check. "], "members": [{"member": "at a depth of 1.4 Å (N133, which was bonded to four Ga)", "note": "In HSE06 these two charges are never the lowest together. With the passivant: In HSE06's charge +1 the H is still a proton, and the unpaired electron is centred on the stack's own Ga150."}, {"member": "at a depth of 6.5 Å (N71, which was bonded to four Ga)", "note": "In HSE06 these two charges are never the lowest together.", "HSE06": 4.0, "HISS": 4.51, "TASK": 3.63, "r²SCAN": 3.29}]}, {"quantity": "the level +2/0 with the passivant, in eV over the valence edge of GaN", "methods_and_checks": ["Plane-wave PAW DFT, with waves that fade out about a cutoff of 510 eV and end at 561, the one k-point (¼, ¼, ¼) and 0.01 eV of Gaussian smearing. The meta-GGA r²SCAN and the screened hybrid HSE06 each relaxed all the atoms, at a fixed lattice. The learned potential PET-MAD proposed the forms. Each defect is in its lowest held charge, and a group such as OH is whole unless a note says otherwise. A layer's band edges are calculated apart, in the same functional on a k-mesh, and lined up by the potential at its inner atoms. They are the bulk material's, and lack a thin layer's confinement, though a monolayer's are those of the lone sheet. A crystal's have r²SCAN's shift from spin–orbit coupling, which nothing else has, and a glass's lie in the tails of its bands. Against 10 measured activation energies of H₂'s reaction with dangling bonds and of the H's loss, with zero-point terms, HSE06 was 0.35 eV off on average (16% of their size). That missed our marks, but beat predicting no change between like cases. The others' mean misses were: HISS 0.36 eV (17%), r²SCAN 0.39 eV (18%). At the Si and Ge of a channel, its barriers counted from H₂ in the gas were on average 0.33 eV too low (21%), and its energies to free an H atom 0.48 eV too high (18%). Some of the measured barriers count from H₂ dissolved in the oxide, which could move that first error by 0.1 eV (6%) either way. Those are all in Si, SiGe, SiC or SiO₂, and no other material's, passivant's or step's energy was checked. r²SCAN's anharmonic X–H stretches were on average 2.6% from 12 measured ones, some of them on free surfaces. That failed our check, as it did no better between like cases than predicting no change. Against 10 measured levels of dangling bonds at Si and SiC under SiO₂, HSE06 was 0.58 eV off on average (28% of the gap). That failed our check, as it did no better between like cases than predicting no change. On Si its +1/0 levels were on average 0.31 eV too low (28%), and its 0/−1 levels 0.13 eV too high (12%). On SiC those of a C adatom over a second-layer C, which may not be the measured centre, were 2.01 eV too high (62%). On the hollow site, which was tried afterwards, its +1/0 level was 0.43 eV too low (13%), and its 0/−1 level 0.92 eV too high (28%). Against 46 measured levels of main-group defects in bulk crystals, placed in the middle of such stacks' channels, HSE06 gave a value for 43, and was 0.13 eV off on average (7% of the gap). That missed our marks, but beat predicting no change between like cases. Against 24 measured levels of transition metals placed likewise, HSE06 was 0.18 eV off on average (13% of the gap). That passed our check. Against 9 measured levels in insulators, which are less surely assigned, HSE06 gave a value for 7, and was 0.54 eV off on average (8% of the insulator's calculated gap), mostly too low. That missed our marks, but beat predicting no change between like cases. Against 36 measured valence offsets at insulators, HSE06 was 0.73 eV off on average (36% of their size), mostly too low. That missed our marks, but beat predicting no change between like cases. HSE06's isotropic hyperfine couplings were a median of 22% from 9 measured ones. That missed our marks, but beat predicting no change between like cases. For Si₃N₄ on the polar faces of GaN, the HSE06 barrier for holes from amorphous Si₃N₄ into GaN, at its (0001) face, is 0.10 eV (23%) over the median of 4 laboratories' measurements, which span 1.6 eV. For Si₃N₄ on the polar faces of GaN, the HSE06 barrier for holes from GaN into amorphous Si₃N₄, at its (000-1) face, is 0.51 eV (11% of the latter layer's calculated gap) under the median of 2 laboratories' measurements. At the nitride's K centre (a dangling bond on Si with three N behind it), HSE06 had the neutral's spin on that Si, as measured, at 6 of 6 sites, and the measured negative U at 2 of 6 sites (with no value at 1). The mean of its two levels was 1.22 eV too low (27% of the gap). This is no independent check. "], "members": [{"member": "at a depth of 1.4 Å (N133, which was bonded to four Ga)", "note": "With the passivant: In HSE06's charge +1 the H is still a proton, and the unpaired electron is centred on the stack's own Ga150.", "HSE06": 2.69, "HISS": 3.12, "TASK": 2.19, "r²SCAN": 2.07}, {"member": "at a depth of 3.9 Å (N104, which was bonded to four Ga)", "HSE06": 2.13, "HISS": 2.51, "TASK": 1.69, "r²SCAN": 1.53}, {"member": "at a depth of 6.5 Å (N71, which was bonded to four Ga)", "HSE06": 2.63, "HISS": 3.09, "TASK": 2.13, "r²SCAN": 2.0}], "agreement": {"margin": 0.05, "HISS against HSE06": {"on_each_member's_sign": {"agree": 3, "disagree": 0}, "on_each_pair's_order": {"agree": 2, "disagree": 0, "too_close_to_tell": 1}, "mean_difference": 0.423, "mean_absolute_difference_as_percent_of_the_mean_size": 17.0, "mean_absolute_difference_in_changes_between_members_as_percent_of_their_mean_size": 14.3}, "TASK against HSE06": {"on_each_member's_sign": {"agree": 3, "disagree": 0}, "on_each_pair's_order": {"agree": 3, "disagree": 0}, "mean_difference": -0.48, "mean_absolute_difference_as_percent_of_the_mean_size": 19.3, "mean_absolute_difference_in_changes_between_members_as_percent_of_their_mean_size": 10.7}, "r²SCAN against HSE06": {"on_each_member's_sign": {"agree": 3, "disagree": 0}, "on_each_pair's_order": {"agree": 3, "disagree": 0}, "mean_difference": -0.617, "mean_absolute_difference_as_percent_of_the_mean_size": 24.8, "mean_absolute_difference_in_changes_between_members_as_percent_of_their_mean_size": 5.4}}}, {"quantity": "the level +1/0 with the passivant, in eV over the valence edge of GaN", "methods_and_checks": ["Plane-wave PAW DFT, with waves that fade out about a cutoff of 510 eV and end at 561, the one k-point (¼, ¼, ¼) and 0.01 eV of Gaussian smearing. The meta-GGA r²SCAN and the screened hybrid HSE06 each relaxed all the atoms, at a fixed lattice. The learned potential PET-MAD proposed the forms. Each defect is in its lowest held charge, and a group such as OH is whole unless a note says otherwise. A layer's band edges are calculated apart, in the same functional on a k-mesh, and lined up by the potential at its inner atoms. They are the bulk material's, and lack a thin layer's confinement, though a monolayer's are those of the lone sheet. A crystal's have r²SCAN's shift from spin–orbit coupling, which nothing else has, and a glass's lie in the tails of its bands. Against 10 measured activation energies of H₂'s reaction with dangling bonds and of the H's loss, with zero-point terms, HSE06 was 0.35 eV off on average (16% of their size). That missed our marks, but beat predicting no change between like cases. The others' mean misses were: HISS 0.36 eV (17%), r²SCAN 0.39 eV (18%). At the Si and Ge of a channel, its barriers counted from H₂ in the gas were on average 0.33 eV too low (21%), and its energies to free an H atom 0.48 eV too high (18%). Some of the measured barriers count from H₂ dissolved in the oxide, which could move that first error by 0.1 eV (6%) either way. Those are all in Si, SiGe, SiC or SiO₂, and no other material's, passivant's or step's energy was checked. r²SCAN's anharmonic X–H stretches were on average 2.6% from 12 measured ones, some of them on free surfaces. That failed our check, as it did no better between like cases than predicting no change. Against 10 measured levels of dangling bonds at Si and SiC under SiO₂, HSE06 was 0.58 eV off on average (28% of the gap). That failed our check, as it did no better between like cases than predicting no change. On Si its +1/0 levels were on average 0.31 eV too low (28%), and its 0/−1 levels 0.13 eV too high (12%). On SiC those of a C adatom over a second-layer C, which may not be the measured centre, were 2.01 eV too high (62%). On the hollow site, which was tried afterwards, its +1/0 level was 0.43 eV too low (13%), and its 0/−1 level 0.92 eV too high (28%). Against 46 measured levels of main-group defects in bulk crystals, placed in the middle of such stacks' channels, HSE06 gave a value for 43, and was 0.13 eV off on average (7% of the gap). That missed our marks, but beat predicting no change between like cases. Against 24 measured levels of transition metals placed likewise, HSE06 was 0.18 eV off on average (13% of the gap). That passed our check. Against 9 measured levels in insulators, which are less surely assigned, HSE06 gave a value for 7, and was 0.54 eV off on average (8% of the insulator's calculated gap), mostly too low. That missed our marks, but beat predicting no change between like cases. Against 36 measured valence offsets at insulators, HSE06 was 0.73 eV off on average (36% of their size), mostly too low. That missed our marks, but beat predicting no change between like cases. HSE06's isotropic hyperfine couplings were a median of 22% from 9 measured ones. That missed our marks, but beat predicting no change between like cases. For Si₃N₄ on the polar faces of GaN, the HSE06 barrier for holes from amorphous Si₃N₄ into GaN, at its (0001) face, is 0.10 eV (23%) over the median of 4 laboratories' measurements, which span 1.6 eV. For Si₃N₄ on the polar faces of GaN, the HSE06 barrier for holes from GaN into amorphous Si₃N₄, at its (000-1) face, is 0.51 eV (11% of the latter layer's calculated gap) under the median of 2 laboratories' measurements. At the nitride's K centre (a dangling bond on Si with three N behind it), HSE06 had the neutral's spin on that Si, as measured, at 6 of 6 sites, and the measured negative U at 2 of 6 sites (with no value at 1). The mean of its two levels was 1.22 eV too low (27% of the gap). This is no independent check. "], "members": [{"member": "at a depth of 1.4 Å (N133, which was bonded to four Ga)", "note": "In HSE06 these two charges are never the lowest together. With the passivant: In HSE06's charge +1 the H is still a proton, and the unpaired electron is centred on the stack's own Ga150."}, {"member": "at a depth of 6.5 Å (N71, which was bonded to four Ga)", "note": "In HSE06 these two charges are never the lowest together.", "HSE06": 1.27, "HISS": 1.68, "TASK": 0.63, "r²SCAN": 0.72}]}]}